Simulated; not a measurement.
{"case": "As in place of Si at the interface of Er₃Si₅(0001) on Si(111)", "method": "The results below are calculated by density functional theory, and not measured. Each follows the name of its functional. The learned potential PET-MAD relaxed 222 starting structures. From its lowest, undistorted sites and displacements of the best, r²SCAN in our DFT code (PAW, 500 eV, Gaussian smearing of 0.1 eV) relaxed 13 to 0.02 eV/Å on a shifted 3×2 k-mesh, and gave the listed sites' values on 6×4. The slab has a dipole correction. Its two ends are held, at the distance that PET-MAD's relaxation or else the clean cell gave, unless r²SCAN's stress across it was over 0.3 GPa and so reset that. HSE06, also in our DFT code, ran on the whole cell at r²SCAN's structures. Its value is its difference from r²SCAN on 2×1, added to r²SCAN's. Band edges are the bulk crystal's in the same functional, placed in the cell by the potential at its atoms. For the lower density, only each region's lowest site, and any undistorted rival of a distorted one, were relaxed again by r²SCAN in a wider cell, with spin where they had it and values on 3×3. The meshes leave a change of under about 0.03 eV between the densities unresolved. Er is trivalent, with its 4f shell in the core, and PET-MAD was given Y in its place. A site has spin only where a moment is given. Nothing has spin–orbit coupling.", "check_against_measurements": "This method failed its check against measurements: r²SCAN missed 14 segregation and partition energies at silicides and germanides by 0.46 eV (root mean square), against 0.28 eV for guessing zero, though nearly all of those rest on one study each and about half weren't at equilibrium. Its shifts at the lowest site missed 22 measured changes in the effective barrier, mostly at unknown densities of dopant, by 0.26 eV, against 0.29 eV for guessing no change, and had the right sign for only 11 of the 15 that were 0.1 eV or more. No measurement tested the segregation energy from the semiconductor's interior, which site is lowest, the barriers themselves, or any value in HSE06 or at the lower density.", "numerical_checks": "In 24 cases at contacts, r²SCAN single points in VASP came within 0.08 eV of our DFT code's for one segregation energy each and any shift, and a finer k-mesh moved those by up to 0.04 eV. A longer search found no lower site for that energy but for a form of Se in Si that only a dense sheet can take. A slab thinner by a fifth moved four dopants' energies at one contact by up to 0.07 eV from the semiconductor's interior and 0.13 eV from the metal's.", "limits": "This is one ordered interface at 0 K, with one dopant atom in each cell. It has no steps, dislocations, vacancies, clusters or second phases, which can dominate a real sample, and nothing tests whether so much of the dopant would dissolve.", "interface": "Calculated figures here are r²SCAN's, unless another method is named. Er₃Si₅ (AlB₂ type with ordered vacancies, space group P-62m, with a = 6.52 and c = 4.12 Å before straining) is laid with its (0001) face on Si(111), and its [−1 0 1 0] direction along the semiconductor's [1 0 −1]. The semiconductor has r²SCAN's own lattice, and the contact is strained to fit it, by +2.2% both along that direction and across it. This orientation was picked because it fits a small cell, and needn't be the one in which a real film grows. The Si ends in a plane of 6 Si. The next plane has 6 Er, and the one over it 10 Si. The bonds from the semiconductor to the contact, up to 1.2 times the sum of the covalent radii, are 24 Si–Er of 2.98 to 3.06 Å. The slab has 29 Å of the semiconductor under 14 Å of the contact. The contact's far face is held on the strained crystal's sites, and is bare. Hydrogen closes every bond of the semiconductor's far face. The learned potential PET-MAD searched over where each crystal ends and how the two lie, with single atoms of Er and Si added or removed, and r²SCAN relaxed 4 of its lowest structures. The lowest of those was taken. Short anneals with that potential then found no lower arrangement of the same atoms. Er has its 4f shell in the core, and in that search the learned potential treated it as yttrium. The search may have missed a lower structure, and kept only abrupt ones, so any mixing or further reaction of the two crystals is left out. The structure wasn't compared with a measured one.", "definitions": "The segregation energy is that of the cell with As on the lowest site found at the interface, less that with it on the lowest found in one side's interior, both in place of Si. It is negative where the dopant prefers the interface, which reaches from about 4.5 Å under the boundary to 4.0 Å over it. The boundary is the height at which Si, below, meets Er₃Si₅. The energies in sites count from that lowest site at the interface. Every cell is neutral and has one dopant, so in an interior too the dopants form a sheet. Its carriers can pass to the other side, 1 to 2 nm away, so that reference isn't a bulk crystal's at a set Fermi level. The shift is the doped cell's barrier for electrons less the clean cell's, from the electrostatic potential at the deep atoms of each side, so that it includes any band bending in the first 1 to 2 nm. The barrier for holes changes by as much the other way. A barrier lies between the Fermi level and a band edge of bulk Si, and is negative where the Fermi level is in that band. As was also tried in place of Er or as an interstitial, with DFT only where the potential put that near the lowest. Sites that replace different atoms are compared at the chemical potentials that the crystals Si and Er₃Si₅ set.", "warnings": ["HSE06 had a coarse k-mesh here, on which other contacts' shifts were up to about 0.1 eV off.", "Some of these results are doubtful; see the notes after them."], "dopant_density_in_1e14_per_cm2": 1.3, "segregation_energy_eV": {"from the interior of Si": {"r2SCAN": -0.79, "HSE06": -0.88}, "from the interior of Er₃Si₅": {"r2SCAN": 0.57, "HSE06": 0.52}}, "electron_barrier_shift_eV": {"r2SCAN": 0.0, "HSE06": 0.0}, "lowest_site_at_the_interface": {"relaxed_in": "r2SCAN", "place": "the second atomic layer of Er₃Si₅", "sort": "in place of Si", "height_over_the_boundary_A": 3.1, "neighbours": "2 Si at 2.49 to 2.50 Å and 6 Er at 2.92 to 3.16 Å", "replaces_atom": 130}, "partition_energy_eV": {"inside Er₃Si₅ less inside Si": {"r2SCAN": -1.37, "HSE06": -1.4}}, "barriers_eV": {"r2SCAN": {"clean": {"for electrons": 0.1, "for holes": 0.68}, "doped": {"for electrons": 0.1, "for holes": 0.68}}, "HSE06": {"clean": {"for electrons": 0.18, "for holes": 0.97}, "doped": {"for electrons": 0.18, "for holes": 0.97}}}, "at_a_lower_density_in_r2SCAN": {"dopant_density_in_1e14_per_cm2": 0.65, "segregation_energy_eV": {"from the interior of Si": -0.76, "from the interior of Er₃Si₅": 0.33}, "electron_barrier_shift_eV": 0.01, "neighbours_at_the_interface": "2 Si at 2.49 Å and 6 Er at 2.93 to 3.17 Å"}, "sites": [{"relaxed_in": "r2SCAN", "place": "the interior of Si", "sort": "in place of Si", "height_over_the_boundary_A": -14.5, "neighbours": "4 Si at 2.43 Å", "replaces_atom": 52, "counts_as_the_interface": false, "energy_eV": {"r2SCAN": 0.79, "HSE06": 0.88}, "raises_the_upper_ends_levels_against_the_lowers_by_eV": {"r2SCAN": 0.14}}, {"relaxed_in": "r2SCAN", "place": "the sixth atomic layer of Si", "sort": "in place of Si", "height_over_the_boundary_A": -8.2, "neighbours": "4 Si at 2.43 Å", "replaces_atom": 56, "counts_as_the_interface": false, "energy_eV": {"r2SCAN": 0.77}}, {"relaxed_in": "r2SCAN", "place": "the third atomic layer of Si", "sort": "in place of Si", "height_over_the_boundary_A": -4.3, "neighbours": "4 Si at 2.42 Å", "replaces_atom": 104, "counts_as_the_interface": true, "energy_eV": {"r2SCAN": 0.73, "HSE06": 0.76}, "electron_barrier_shift_eV": {"r2SCAN": -0.09, "HSE06": -0.18}}, {"relaxed_in": "r2SCAN", "place": "the first atomic layer of Si", "sort": "in place of Si", "height_over_the_boundary_A": -1.0, "neighbours": "3 Si at 2.46 to 2.50 Å and 3 Er at 3.06 to 3.08 Å", "replaces_atom": 106, "counts_as_the_interface": true, "energy_eV": {"r2SCAN": 0.2}, "electron_barrier_shift_eV": {"r2SCAN": -0.07}}, {"relaxed_in": "r2SCAN", "place": "the second atomic layer of Er₃Si₅", "sort": "in place of Si", "height_over_the_boundary_A": 3.1, "neighbours": "2 Si at 2.49 to 2.50 Å and 6 Er at 2.92 to 3.16 Å", "replaces_atom": 130, "counts_as_the_interface": true, "energy_eV": {"r2SCAN": 0.0, "HSE06": 0.0}, "electron_barrier_shift_eV": {"r2SCAN": 0.0, "HSE06": 0.0}}, {"relaxed_in": "r2SCAN", "place": "the interior of Er₃Si₅", "sort": "in place of Si", "height_over_the_boundary_A": 7.1, "neighbours": "2 Si at 2.48 to 2.50 Å and 6 Er at 2.96 to 3.10 Å", "replaces_atom": 149, "counts_as_the_interface": false, "energy_eV": {"r2SCAN": 0.12}}, {"relaxed_in": "r2SCAN", "place": "the interior of Er₃Si₅", "sort": "in place of Si", "height_over_the_boundary_A": 7.1, "neighbours": "1 Si at 2.40 Å and 6 Er at 2.90 to 3.02 Å", "replaces_atom": 152, "largest_move_of_another_atom_A": 1.6, "counts_as_the_interface": false, "energy_eV": {"r2SCAN": -0.57, "HSE06": -0.52}}], "change_in_an_electrons_potential_energy": {"about": "In r²SCAN, with the dopant on that lowest site: the median over the other atoms in slices of 4 Å, against the deep atoms of Si.", "height_over_the_boundary_A": [-30, -27, -23, -18, -14, -10, -6, -1, 2, 6, 10, 14], "eV": [0.0, 0.0, 0.0, 0.0, 0.0, 0.0, -0.01, -0.01, -0.04, 0.02, 0.0, -0.01]}, "structures": {"about": "Cartesian positions in Å, both relaxed in r²SCAN. The doped one has the lowest site at the interface, and began from PET-MAD's relaxed structure. Atoms count from 1.", "cell": [[0.0, 6.6678, 0.0], [-11.5489, 0.0, 0.0], [0.0, 0.0, 59.832]], "boundary_z": 38.17, "held_atoms": [1, 2, 8, 9, 15, 16, 22, 23, 29, 30, 36, 37, 43, 44, 45, 46, 47, 48, 162, 163, 164, 165, 166, 167, 168, 169, 183, 184, 185, 186, 187, 188, 189, 190], "clean": ["Si -1.924 3.334 7.995", "Si 0.001 4.446 8.755", "Si 0.000 4.446 11.109", "Si -9.624 5.557 11.896", "Si -9.624 5.557 14.252", "Si -7.699 0.000 15.038", "Si -7.699 0.000 17.395", "Si -3.849 0.000 7.995", "Si -1.924 1.112 8.755", "Si -1.924 1.112 11.109", "Si 0.000 2.223 11.896", "Si 0.000 2.223 14.252", "Si -9.624 3.334 15.038", "Si -9.624 3.333 17.395", "Si -9.623 3.334 7.995", "Si -7.699 4.446 8.755", "Si -7.699 4.446 11.109", "Si -5.774 5.557 11.896", "Si -5.774 5.557 14.252", "Si -3.849 0.000 15.038", "Si -3.849 0.000 17.395", "Si 0.001 0.000 7.995", "Si -9.623 1.112 8.755", "Si -9.624 1.112 11.109", "Si -7.699 2.223 11.896", "Si -7.699 2.223 14.252", "Si -5.774 3.334 15.038", "Si -5.774 3.333 17.395", "Si -5.774 3.334 7.995", "Si -3.849 4.446 8.755", "Si -3.849 4.446 11.109", "Si -1.924 5.557 11.896", "Si -1.924 5.557 14.252", "Si 0.000 0.000 15.038", "Si 0.000 0.000 17.395", "Si -7.699 0.000 7.995", "Si -5.774 1.112 8.755", "Si -5.774 1.112 11.109", "Si -3.849 2.223 11.896", "Si -3.849 2.223 14.252", "Si -1.925 3.334 15.038", "Si -1.925 3.333 17.395", "H -1.925 3.335 6.500", "H -3.849 0.000 6.500", "H -9.623 3.334 6.500", "H 0.000 0.001 6.500", "H -5.774 3.334 6.500", "H -7.699 0.000 6.500", "Si -5.774 1.110 18.181", "Si -5.774 1.111 20.538", "Si -3.850 2.221 21.324", "Si -3.850 2.221 23.681", "Si -1.925 3.332 24.467", "Si -1.925 3.333 26.825", "Si 0.000 4.443 27.610", "Si 0.000 4.443 29.968", "Si -9.625 5.554 30.754", "Si -7.699 4.444 18.181", "Si -7.699 4.444 20.538", "Si -5.774 5.555 21.324", "Si -5.775 5.555 23.681", "Si -3.850 -0.002 24.467", "Si -3.850 -0.002 26.825", "Si -1.925 1.110 27.611", "Si -1.925 1.110 29.968", "Si 0.000 2.220 30.754", "Si -1.925 1.111 18.181", "Si -1.925 1.111 20.538", "Si 0.000 2.221 21.324", "Si 0.000 2.221 23.682", "Si -9.624 3.332 24.467", "Si -9.624 3.332 26.825", "Si -7.700 4.444 27.610", "Si -7.700 4.444 29.968", "Si -5.775 5.554 30.754", "Si -3.850 4.444 18.181", "Si -3.850 4.444 20.538", "Si -1.925 5.555 21.324", "Si -1.925 5.555 23.681", "Si 0.000 -0.002 24.467", "Si 0.000 -0.002 26.825", "Si -9.624 1.109 27.611", "Si -9.624 1.109 29.968", "Si -7.700 2.221 30.752", "Si -9.624 1.110 18.181", "Si -9.624 1.111 20.538", "Si -7.699 2.221 21.324", "Si -7.699 2.221 23.681", "Si -5.775 3.332 24.467", "Si -5.775 3.332 26.825", "Si -3.850 4.443 27.610", "Si -3.850 4.443 29.968", "Si -1.925 5.554 30.752", "Si 0.000 4.444 18.181", "Si 0.000 4.444 20.538", "Si -9.624 5.555 21.324", "Si -9.624 5.555 23.682", "Si -7.699 -0.001 24.467", "Si -7.699 -0.001 26.825", "Si -5.775 1.109 27.611", "Si -5.775 1.109 29.968", "Si -3.850 2.220 30.754", "Si -9.625 5.554 33.113", "Si -7.700 -0.002 33.888", "Si -7.700 0.003 36.228", "Si -5.781 1.114 37.136", "Si 0.000 2.220 33.113", "Si -9.624 3.330 33.888", "Si -9.623 3.334 36.231", "Si -7.700 4.441 37.131", "Si -5.775 5.554 33.113", "Si -3.849 6.664 33.888", "Si -3.849 6.668 36.231", "Si -1.926 1.107 37.131", "Si -7.700 2.220 33.110", "Si -5.776 3.330 33.888", "Si -5.777 3.334 36.231", "Si -3.844 4.448 37.136", "Si -1.925 5.554 33.110", "Si -0.002 6.664 33.888", "Si -0.002 6.668 36.231", "Si -9.619 1.114 37.136", "Si -3.850 2.220 33.113", "Si -1.925 3.332 33.888", "Si -1.926 3.336 36.228", "Si -0.007 4.448 37.136", "Er -11.511 0.023 39.209", "Er -3.890 0.024 39.209", "Er -1.926 3.289 39.208", "Si -9.347 1.273 41.216", "Si -6.054 1.273 41.216", "Si -1.926 0.789 41.214", "Si -3.851 2.220 41.129", "Si -0.001 2.220 41.129", "Er -11.434 0.065 43.206", "Er -3.966 0.065 43.206", "Er -1.926 3.200 43.209", "Er -5.736 3.358 39.209", "Er -9.664 3.357 39.209", "Er -7.700 6.623 39.208", "Si -3.572 4.607 41.216", "Si -0.280 4.607 41.216", "Si -7.700 4.123 41.214", "Si -9.625 5.554 41.129", "Si -5.775 5.554 41.129", "Er -5.660 3.399 43.206", "Er -9.741 3.399 43.206", "Er -7.700 6.534 43.209", "Si -9.352 1.268 45.236", "Si -6.048 1.268 45.236", "Si -1.926 0.802 45.242", "Si -3.853 2.220 45.224", "Si 0.001 2.220 45.224", "Er -11.441 0.059 47.251", "Er -3.960 0.059 47.251", "Er -1.926 3.209 47.247", "Si -9.345 1.273 49.281", "Si -6.056 1.273 49.281", "Si -1.926 0.784 49.284", "Si -3.853 2.217 49.299", "Si 0.000 2.217 49.299", "Er -11.448 0.056 51.309", "Er -3.954 0.056 51.309", "Er -1.926 3.212 51.309", "Si -9.344 1.270 53.332", "Si -6.057 1.270 53.332", "Si -1.926 0.783 53.332", "Si -3.851 2.219 53.332", "Si -0.002 2.219 53.332", "Si -3.578 4.602 45.236", "Si -0.274 4.602 45.236", "Si -7.701 4.136 45.242", "Si -9.627 5.554 45.224", "Si -5.773 5.553 45.224", "Er -5.667 3.393 47.251", "Er -9.734 3.393 47.251", "Er -7.701 6.543 47.247", "Si -3.571 4.607 49.281", "Si -0.282 4.607 49.281", "Si -7.701 4.118 49.284", "Si -9.627 5.551 49.299", "Si -5.774 5.551 49.299", "Er -5.673 3.390 51.309", "Er -9.728 3.390 51.309", "Er -7.701 6.546 51.309", "Si -3.570 4.604 53.332", "Si -0.283 4.604 53.332", "Si -7.701 4.117 53.332", "Si -9.626 5.553 53.332", "Si -5.776 5.553 53.332"], "doped": ["Si -1.924 3.334 7.990", "Si 0.001 4.446 8.750", "Si 0.000 4.446 11.105", "Si -9.624 5.557 11.891", "Si -9.625 5.556 14.248", "Si -7.700 0.000 15.033", "Si -7.701 -0.001 17.391", "Si -3.849 0.000 7.990", "Si -1.924 1.112 8.750", "Si -1.925 1.112 11.105", "Si 0.000 2.223 11.891", "Si -0.001 2.223 14.248", "Si -9.625 3.333 15.033", "Si -9.626 3.333 17.391", "Si -9.623 3.334 7.990", "Si -7.699 4.446 8.750", "Si -7.699 4.446 11.105", "Si -5.775 5.557 11.891", "Si -5.775 5.556 14.248", "Si -3.851 0.000 15.033", "Si -3.851 -0.001 17.391", "Si 0.001 0.000 7.990", "Si -9.623 1.112 8.750", "Si -9.624 1.112 11.105", "Si -7.699 2.223 11.891", "Si -7.700 2.223 14.248", "Si -5.776 3.333 15.033", "Si -5.776 3.333 17.391", "Si -5.774 3.334 7.990", "Si -3.849 4.446 8.750", "Si -3.850 4.446 11.105", "Si -1.925 5.557 11.891", "Si -1.926 5.556 14.248", "Si -0.001 0.000 15.033", "Si -0.002 -0.001 17.391", "Si -7.699 0.000 7.990", "Si -5.774 1.112 8.750", "Si -5.775 1.112 11.105", "Si -3.850 2.223 11.891", "Si -3.851 2.223 14.248", "Si -1.926 3.333 15.033", "Si -1.927 3.333 17.390", "H -1.924 3.335 6.495", "H -3.849 0.000 6.495", "H -9.623 3.334 6.495", "H 0.000 0.001 6.495", "H -5.774 3.334 6.495", "H -7.699 0.000 6.495", "Si -5.776 1.110 18.177", "Si -5.777 1.110 20.534", "Si -3.853 2.221 21.320", "Si -3.853 2.221 23.677", "Si -1.928 3.332 24.463", "Si -1.929 3.332 26.820", "Si -0.004 4.443 27.605", "Si -0.003 4.443 29.963", "Si -9.627 5.553 30.748", "Si -7.701 4.444 18.176", "Si -7.702 4.444 20.534", "Si -5.777 5.555 21.319", "Si -5.778 5.555 23.677", "Si -3.853 -0.002 24.462", "Si -3.853 -0.002 26.819", "Si -1.929 1.109 27.605", "Si -1.929 1.110 29.962", "Si -0.003 2.219 30.746", "Si -1.927 1.110 18.176", "Si -1.928 1.110 20.534", "Si -0.003 2.221 21.320", "Si -0.003 2.221 23.677", "Si -9.627 3.332 24.463", "Si -9.628 3.332 26.820", "Si -7.703 4.443 27.605", "Si -7.703 4.442 29.963", "Si -5.779 5.553 30.749", "Si -3.852 4.444 18.176", "Si -3.852 4.444 20.533", "Si -1.928 5.555 21.319", "Si -1.928 5.555 23.676", "Si -0.003 -0.002 24.462", "Si -0.004 -0.002 26.819", "Si -9.628 1.108 27.604", "Si -9.628 1.108 29.961", "Si -7.703 2.218 30.746", "Si -9.626 1.110 18.177", "Si -9.627 1.110 20.534", "Si -7.702 2.221 21.320", "Si -7.702 2.221 23.677", "Si -5.778 3.332 24.463", "Si -5.778 3.332 26.820", "Si -3.853 4.443 27.606", "Si -3.853 4.443 29.964", "Si -1.928 5.555 30.748", "Si -0.002 4.444 18.176", "Si -0.003 4.444 20.534", "Si -9.627 5.555 21.319", "Si -9.627 5.555 23.677", "Si -7.702 -0.002 24.462", "Si -7.703 -0.002 26.819", "Si -5.778 1.108 27.605", "Si -5.778 1.108 29.962", "Si -3.854 2.219 30.748", "Si -9.627 5.553 33.106", "Si -7.704 -0.004 33.885", "Si -7.701 -0.002 36.229", "Si -5.789 1.110 37.139", "Si -0.003 2.219 33.104", "Si -9.627 3.329 33.880", "Si -9.625 3.336 36.222", "Si -7.702 4.437 37.129", "Si -5.779 5.552 33.108", "Si -3.854 6.663 33.882", "Si -3.859 6.668 36.224", "Si -1.932 1.106 37.117", "Si -7.704 2.218 33.103", "Si -5.781 3.328 33.883", "Si -5.783 3.328 36.226", "Si -3.852 4.446 37.124", "Si -1.928 5.556 33.106", "Si -0.002 6.665 33.883", "Si 0.000 6.672 36.226", "Si -9.612 1.117 37.138", "Si -3.855 2.219 33.106", "Si -1.928 3.332 33.876", "Si -1.928 3.337 36.215", "Si -0.009 4.452 37.129", "Er -11.529 0.042 39.202", "Er -3.883 0.018 39.207", "Er -1.953 3.294 39.175", "As -9.406 1.245 41.217", "Si -6.005 1.253 41.210", "Si -1.921 0.737 41.217", "Si -3.831 2.224 41.129", "Si -0.107 2.320 41.120", "Er -11.444 0.067 43.209", "Er -3.967 0.063 43.206", "Er -1.933 3.203 43.224", "Er -5.741 3.347 39.206", "Er -9.669 3.344 39.192", "Er -7.706 6.612 39.229", "Si -3.539 4.620 41.221", "Si -0.494 4.727 41.207", "Si -7.701 4.153 41.200", "Si -9.694 5.442 41.118", "Si -5.756 5.540 41.123", "Er -5.666 3.396 43.199", "Er -9.748 3.401 43.200", "Er -7.704 6.522 43.188", "Si -9.317 1.291 45.213", "Si -6.071 1.275 45.225", "Si -1.926 0.804 45.246", "Si -3.863 2.216 45.226", "Si 0.011 2.219 45.234", "Er -11.439 0.060 47.247", "Er -3.965 0.057 47.249", "Er -1.927 3.215 47.245", "Si -9.344 1.274 49.279", "Si -6.057 1.273 49.282", "Si -1.926 0.776 49.280", "Si -3.852 2.216 49.298", "Si -0.002 2.216 49.302", "Er -11.448 0.056 51.309", "Er -3.954 0.056 51.309", "Er -1.926 3.212 51.309", "Si -9.344 1.270 53.332", "Si -6.057 1.270 53.332", "Si -1.926 0.783 53.332", "Si -3.851 2.219 53.332", "Si -0.001 2.219 53.332", "Si -3.597 4.595 45.241", "Si -0.257 4.596 45.235", "Si -7.707 4.106 45.243", "Si -9.613 5.560 45.222", "Si -5.791 5.548 45.216", "Er -5.670 3.389 47.252", "Er -9.734 3.395 47.254", "Er -7.701 6.544 47.249", "Si -3.568 4.608 49.280", "Si -0.284 4.608 49.279", "Si -7.701 4.118 49.285", "Si -9.628 5.551 49.302", "Si -5.774 5.550 49.299", "Er -5.673 3.390 51.309", "Er -9.728 3.390 51.309", "Er -7.701 6.546 51.309", "Si -3.570 4.604 53.332", "Si -0.283 4.604 53.332", "Si -7.701 4.117 53.332", "Si -9.626 5.553 53.332", "Si -5.776 5.553 53.332"]}, "notes_on_the_results": {"warnings": ["On some of the other sites r²SCAN's Fermi level reaches a band edge, which limits their shifts.", "In r²SCAN As lies lower inside Er₃Si₅ than on any site that was found at the interface.", "In r²SCAN the segregation energy from Er₃Si₅ changes by −0.24 eV at the lower density, so the main value isn't a lone dopant's.", "1 of the relaxed structures had rearranged the cell in a way that also lowers the clean one, and was set aside. So the clean structure isn't the lowest of its composition."]}, "run_times": ["r²SCAN relaxation in our DFT code, 16 runs (190 atoms): 196 to 468 s each on 16 vCPUs (AMD EPYC, Intel Xeon).", "search of the dopant's sites with the learned potential PET-MAD (190 atoms): 432 s on 16 vCPUs (Intel Xeon).", "r²SCAN single point in our DFT code, 14 runs (190 atoms): 45 to 658 s each on 16 vCPUs (AMD EPYC, Intel Xeon).", "run in our DFT code that needed a larger machine (190 atoms): 669 s on 16 vCPUs (AMD EPYC).", "r²SCAN single point in our DFT code, 6 runs (190 to 380 atoms): 244 to 681 s each on 32 vCPUs (AMD EPYC).", "r²SCAN single point in our DFT code (190 atoms): 2,900 s on 16 vCPUs (AMD EPYC).", "HSE06 single point in our DFT code, 5 runs (190 atoms): 1,622 to 2,774 s each on 60 vCPUs (Intel Xeon).", "r²SCAN relaxation in our DFT code, 5 runs (380 atoms): 368 to 573 s each on 32 vCPUs (AMD EPYC).", "r²SCAN band edges of a bulk crystal in our DFT code, 2 runs (2 atoms): 5 s each on 16 vCPUs (AMD EPYC).", "HSE06 band edges of a bulk crystal in our DFT code (2 atoms): 7 s on 16 vCPUs (AMD EPYC)."]}